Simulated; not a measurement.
{"step": "Al(CH3)3* → Al(CH3)2* + CH3*", "face": "Cu(111)", "about": "Part of a network of reactions for the thermal atomic layer deposition of Cu on itself. The slab was cut from the crystal at rev-vdW-DF2's lattice (a = 3.608 Å), and is 6.2 Å thick, with its lowest 50% of atoms held. In rev-vdW-DF2's tests of this slab with Cl, CO and an adatom, a finer k-mesh than the energies' moved an energy of adsorption by up to 0.02 eV (1.4%), a wider cell (where the site was the same) by 0.03 eV (2.2%), and more held layers by 0.04 eV (3.0%), where the percentages are of those energies' mean size.", "method": "Plane-wave PAW DFT in our DFT code. rev-vdW-DF2 made the structures and vibrations, from starts that learned potentials proposed, and r²SCAN+rVV10, optB88-vdW and RPBE are single points on those structures. optB88-vdW is close kin to rev-vdW-DF2, so their agreement shows little, and RPBE has no dispersion, so it binds large fragments too weakly. A star marks what is adsorbed. Each fragment is alone in its cell on a clean face, where a film that grows is crowded and rough. Energies are electronic, with no zero-point energy unless they say so. The slab is Cu64, with its lowest 32 atoms held, in a cell of 0.90 nm² by 22.5 Å, with a dipole correction. Its k-mesh is 2×2 shifted for structures and 4×4 shifted for energies, which are extrapolated from a Gaussian smearing of 0.2 eV. Each energy had a search for lower electronic states. rev-vdW-DF2's also tested for a magnet, and the other methods have spin only where it found one. Wavenumbers are with the slab held still, so by the reduced mass the stretch of a bond to one of its atoms is too low, by up to about half where that atom is much the lighter. Reactants and products are each at their lowest found, and apart, from runs that aren't among those timed here. For a metal complex that any cycle doses, a whole silane, H2, O2, O3 and N2O, that is only among the forms in which it lands from the gas. Free molecules and solids were relaxed in rev-vdW-DF2 too, in cells and meshes of their own, and each method has one cutoff for them and the slab. Atoms count as bonded within 1.22 times the sum of their covalent radii plus 0.1 Å, and hollows of different stacking aren't told apart.", "search": "The learned potential PET-MAD began 18 scans and 40 guesses with the bonds half made, and refined the lowest, which it also tried at 24 other places. Another learned potential climbed from 32 copies of the lowest tops. DFT tried 1 of the lowest paths, and a lower one may exist. Moves between sites and conformers are taken to be faster than the step. One calculator jumped between all these structures, which is the likely cause of any warning on its trajectory's energy.", "known_errors": ["Against 15 barriers of small molecules on Ru, Rh, Ir and NiAl, derived from measurements (three are those of functionals that match molecular beams, one of them RPBE), the mean absolute error was 0.41 eV (46% of the mean size) in rev-vdW-DF2, 0.50 (55%) in r²SCAN+rVV10, 0.35 (39%) in optB88-vdW and 0.16 (18%) in RPBE. On average rev-vdW-DF2 put the 7 from the gas 0.56 eV (77%) too low, the 5 splittings on the surface 0.29 eV (31%) too low and the 3 recombinations 0.28 eV (22%) too high. In rev-vdW-DF2, 29 differences between them of over 0.2 eV (0.87 on average) were 58% off, and 86% had the right sign. So rev-vdW-DF2 missed our pass mark (0.2 eV and 25%, with differences under 50% off and 85% right in sign). RPBE met it. Trends between faces are barely tested. No measured case had a halogen, a precursor or a large ligand, or was on Mo or a silicide.", "In all 26 whole reactions that were checked against tabulated enthalpies (of metal halides, carbonyls and RuO₄), all four methods put the way from the gaseous precursor to the film too far uphill, by a mean 1.6 to 1.9 eV a molecule (47% to 57% of the mean size). Their spread doesn't show this error, and how it's shared among the steps is unknown.", "A random 162 steps were searched again on PET-MAD alone, about three times as hard and from another seed. In rev-vdW-DF2 its top was over 0.1 eV lower (about 14% of a typical barrier) in 24, and that much higher in 11. Only 10 of the lower ones were converged saddles that lead to the products, and those were at most 0.5 eV lower.", "As a test of the program alone, VASP made r²SCAN+rVV10 single points on the same structures for 1099 steps of smaller fragments without spin. Its barriers differed from our DFT code's by a mean 0.004 eV (0.6% of their mean size), and by at most 0.03."], "outcome": "On the lowest proposed path DFT couldn't converge this step's saddle, so the barrier is only an estimate, which may be too high or too low. The top is no stationary point: DFT relaxed it with its reacting coordinates held where PET-MAD's path was highest, and with springs on any other bond within the adsorbate that was about to part. ", "reaction_energy_eV": {"rev-vdW-DF2": 0.06, "r²SCAN+rVV10": -0.01, "optB88-vdW": 0.16, "RPBE": 0.05, "range": "0.17 eV, of values near zero (0.17 eV without RPBE)", "signs": "too near zero to tell"}, "in_rev-vdW-DF2": {"apart": {"Al(CH3)3*": "Al to 3 Cu", "Al(CH3)2*": "Al to 3 Cu", "CH3*": "C to 3 Cu"}, "at_the_top": {"bonds_to_the_slab_Å": {"Al1–Cu(s)": [2.53, 2.57, 2.71], "C10–Cu(s)": [2.09]}, "own_bonds_Å": {"Al1–C2": 1.98, "Al1–C6": 1.98}, "bader_charge_e": 0.2, "bader_charges_e": {"Al1": 1.94, "C2": -0.7, "C6": -0.7, "C10": -0.33}, "work_function_eV": {"clean": 5.02, "with_it": 4.63}, "d_band_centre_of_the_bonded_atoms_when_clean_eV": -2.44, "largest_move_of_a_slab_atom_Å": 0.2, "wavenumbers_cm-1": "97i 12i 17 45 59 67 89 100 132 150 173 219 341 542 551 567 586 602 636 650 706 1153 1162 1181 1352 1374 1380 1385 1387 1398 2823 2894 2913 2916 2964 2990 2992 3006 3008", "structure_Å": "Al1 0.00 0.00 2.17; C2 0.85 1.43 3.23; H3 1.79 1.82 2.81; H4 0.16 2.29 3.31; H5 1.06 1.06 4.25; C6 -1.01 -1.37 3.19; H7 -0.94 -2.38 2.78; H8 -0.64 -1.39 4.23; H9 -2.08 -1.10 3.21; C10 2.49 -1.70 1.94; H11 3.33 -1.07 2.28; H12 1.68 -1.59 2.69; H13 2.80 -2.76 2.10; Cu(s) 1.58 -0.98 0.20; Cu(s) 0.27 1.25 -0.02; Cu(s) -1.00 -0.94 -0.01"}}, "notes": ["In RPBE the reactant lies above the free molecule at this structure, so that method's rates here mean little."], "run_times": ["a search for a fragment's poses with the learned potential PET-MAD (77 atoms): 1,148 s on 16 vCPUs (Intel Xeon).", "a search for a step's saddles with the learned potential PET-MAD (77 atoms): 763 s on 16 vCPUs (Intel Xeon).", "rev-vdW-DF2 search for a saddle and its ends in our DFT code, with the learned potential PET-MAD choosing the steps, 2 runs (77 atoms): 191 to 2,257 s each on 16 vCPUs (AMD EPYC).", "rev-vdW-DF2 relaxation of a slab in our DFT code (64 atoms): 33 s on 16 vCPUs (AMD EPYC).", "rev-vdW-DF2 single point on a slab in our DFT code, with a search for lower electronic states, 3 runs (64 to 77 atoms): 61 to 430 s each on 16 vCPUs (AMD EPYC, Intel Xeon).", "r²SCAN+rVV10 single point on a slab in our DFT code, with a search for lower electronic states, 2 runs (64 to 77 atoms): 156 to 349 s each on 16 vCPUs (AMD EPYC).", "optB88-vdW single point on a slab in our DFT code, with a search for lower electronic states, 2 runs (64 to 77 atoms): 51 to 113 s each on 16 vCPUs (AMD EPYC, Intel Xeon).", "RPBE single point on a slab in our DFT code, with a search for lower electronic states, 2 runs (64 to 77 atoms): 42 to 65 s each on 16 vCPUs (AMD EPYC).", "searches for saddles and their ends with a learned potential, and not DFT (77 atoms): 19 s on one shared H100.", "rev-vdW-DF2 force constants of an adsorbate by finite differences in our DFT code, 3 runs (77 atoms): 410 to 1,424 s each on 16 vCPUs (AMD EPYC, Intel Xeon)."]}